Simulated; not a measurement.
{"formula": "KMnCrSe3", "space_group": "P2_1/m", "property": "effective masses", "method": {"name": "r²SCAN without spin–orbit coupling or phonons, as the bare bands' conductivity masses, averaged over each edge's carriers at 300 K", "program": "The DFT code and BoltzTraP2 26.3.1"}, "notes": ["A carrier's mass is the harmonic mean over directions.", "The distance to the next band is the least at one k-point, among the states within 0.1 eV of the edge.", "The moments are held in their order, which a real crystal may have lost at 300 K. Another order, even of nearly the same energy, can halve or double a heavy mass.", "Values are capped at 50 mₑ. A heavier mass is only rough, and the interpolation's noise can make it far too light.", "The remaining notes are on the crystal's structure and ground state.", "r²SCAN can choose the wrong magnetic order, or give one to a crystal that really has none."], "caution": "Some of these results are doubtful; see the notes after them.", "structure": {"cell": {"a": 8.486, "b": 3.878, "c": 9.672, "beta": 111.62}, "sites": [["K", "2e", 0.2245, 0.25, 0.2435], ["Mn", "2e", 0.0794, 0.25, 0.6114], ["Cr", "2e", 0.6716, 0.25, 0.1411], ["Se", "2e", 0.1278, 0.25, 0.874], ["Se", "2e", 0.5281, 0.25, 0.8636], ["Se", "2e", 0.7685, 0.25, 0.4466]], "relaxed_in": "r²SCAN", "starting_structure": "a calculated one from the Alexandria database"}, "values": {"electron_mass_mₑ": 6.9, "electron_masses_by_direction_mₑ": {"along b": 3.4, "at 9° from c": 8.4, "at 9° from the normal to the bc plane": "over 50"}, "electron_density_of_states_mass_mₑ": 8.3, "effective_density_of_conduction_states_at_300_K_per_cm3": 6e+20, "distance_to_the_next_conduction_band_of_its_spin_eV": 0.0, "hole_mass_mₑ": 0.83, "hole_masses_by_direction_mₑ": {"along b": 0.28, "along c": "over 50", "normal to the bc plane": "over 50"}, "hole_density_of_states_mass_mₑ": 2.7, "effective_density_of_valence_states_at_300_K_per_cm3": 1.1e+20, "distance_to_the_next_valence_band_of_its_spin_eV": 0.17}, "ground_state": {"method": "r²SCAN", "program": "dft", "energy_above_hull_meV_per_atom": 21, "magnetic_order": "antiferromagnetic"}, "notes_on_the_results": {"notes": ["Electrons: 3.36 mₑ along b, 8.38 at 9° from c and 50 at 9° from the normal to the bc plane, with a harmonic mean of 6.87. Their density-of-states mass, with all bands and valleys, is 8.29 mₑ. At the edge's own wavevector, the next band of its spin lies 0.15 eV higher. Among the states within 0.1 eV of the edge, that vertical distance falls to zero.", "Holes: 0.28 mₑ along b, 51 along c and 1100 normal to the bc plane, with a harmonic mean of 0.83. Their density-of-states mass, with all bands and valleys, is 2.74 mₑ. At the edge's own wavevector, the next band of its spin lies 0.25 eV lower. Among the states within 0.1 eV of the edge, that vertical distance falls to about 0.17 eV.", "The magnetic cell is twice as large as the crystal's primitive cell. That folds the bands, so the next band can be the same one, brought from another wavevector.", "The remaining notes are on the crystal's structure and ground state.", "Without a U, the gap in r²SCAN of a compound with moments on an open d shell can be several times too narrow."], "on_the_method": {"known_error": "We have no test on magnets or on bands as narrow as its electrons', whose masses depend strongly on the functional, and whose real carriers often hop as small polarons."}}, "run_times": {"this_property": ["r²SCAN single point with band energies, 7 runs (24 atoms, 72 k-points, spin-polarised): from 51 s (bands at 1 k-point) to 8.2 min (bands at 320 k-points) on 16 vCPUs, summing to 21 min.", "BoltzTraP2, band interpolation and Boltzmann transport (24 atoms, 16 bands, 716 irreducible k-points): 38 s on 4 vCPUs (AMD EPYC).", "Together these used 5.6 vCPU-hours."]}}